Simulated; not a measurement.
{"formula": "Au13Ge2", "space_group": "P-1", "property": "Mössbauer parameters", "of": {"nucleus": "197Au"}, "method": {"name": "r²SCAN", "program": "dft", "known_error": "Those of linear gold(I) were 11 to 38% too small, and those of square-planar gold(III) up to 1.9 mm/s off, most of all where the measured one is near zero."}, "notes": ["Spin–orbit coupling is left out, which can move the gradients at and beside Au. In our tests it moved some heavy elements' by next to nothing, and Bi's in Bi₂Se₃ by over half.", "Where the asymmetry is near 1, the signs and Vzz's axis say little."], "values": {"sites": {"Au1": {"isomer_shift_mm_per_s": null, "quadrupole_splitting_mm_per_s": -0.8, "Vzz_1e21_V_per_m2": -7.36, "asymmetry": 0.38, "Vzz_axis": "at 32° to its shortest bond (to Ge)"}, "Au2": {"isomer_shift_mm_per_s": null, "quadrupole_splitting_mm_per_s": -0.92, "Vzz_1e21_V_per_m2": -8.3, "asymmetry": 0.53, "Vzz_axis": "at 58° to its shortest bond (to Au)"}, "Au3": {"isomer_shift_mm_per_s": null, "quadrupole_splitting_mm_per_s": -0.71, "Vzz_1e21_V_per_m2": -6.63, "asymmetry": 0.31, "Vzz_axis": "at 73° to its shortest bond (to Ge)"}, "Au4": {"isomer_shift_mm_per_s": null, "quadrupole_splitting_mm_per_s": 0.95, "Vzz_1e21_V_per_m2": 8.78, "asymmetry": 0.33, "Vzz_axis": "at 33° to its shortest bond (to Ge)"}, "Au5": {"isomer_shift_mm_per_s": null, "quadrupole_splitting_mm_per_s": -0.75, "Vzz_1e21_V_per_m2": -6.8, "asymmetry": 0.53, "Vzz_axis": "at 53° to its shortest bond (to Ge)"}, "Au6": {"isomer_shift_mm_per_s": null, "quadrupole_splitting_mm_per_s": -1.07, "Vzz_1e21_V_per_m2": -9.04, "asymmetry": 0.87, "Vzz_axis": "towards a neighbouring Au"}, "Au7": {"isomer_shift_mm_per_s": null, "quadrupole_splitting_mm_per_s": -0.78, "Vzz_1e21_V_per_m2": -7.33, "asymmetry": 0.11, "Vzz_axis": "towards a neighbouring Au"}}}, "structure": {"cell": {"a": 5.381, "b": 7.037, "c": 7.665, "alpha": 99.97, "beta": 98.57, "gamma": 102.79}, "sites": [["Au", "1a", 0, 0, 0], ["Au", "2i", 0.041, 0.6916, 0.7292], ["Au", "2i", 0.1973, 0.7223, 0.3975], ["Au", "2i", 0.2541, 0.1383, 0.5008], ["Au", "2i", 0.2749, 0.595, 0.0385], ["Au", "2i", 0.4969, 0.5779, 0.6884], ["Au", "2i", 0.5084, 0.9937, 0.8041], ["Ge", "2i", 0.2043, 0.2512, 0.8292]], "relaxed_in": "r²SCAN", "starting_structure": "a calculated one from the Alexandria database"}, "ground_state": {"method": "r²SCAN", "program": "dft", "energy_above_hull_meV_per_atom": 71, "magnetic_order": "none"}, "notes_on_the_results": {"notes": ["The parameters are for atoms at rest. Velocities are for the γ ray of 77.3 keV. The splitting has the sign of eQVzz, for the ground level's tabulated quadrupole moment Q of +547 mb (Stone, IAEA, INDC(NDS)-0833, 2021). A site's number counts its element's sites in the structure's order.", "At Au1 the isomer shift comes out as +2.26 mm/s.", "At Au2 the isomer shift comes out as +0.23 mm/s.", "At Au3 the isomer shift comes out as +0.06 mm/s.", "At Au4 the isomer shift comes out as +0.23 mm/s.", "At Au5 the isomer shift comes out as +0.75 mm/s.", "At Au6 the isomer shift comes out as −0.43 mm/s.", "At Au7 the isomer shift comes out as +0.02 mm/s.", "By Löwdin's projections in the DFT code, Au2's d orbitals hold 9.77 electrons, and dxy + dx²−y² − (dxz + dyz)/2 − dz² is +0.01, with z along the axis of Vzz; Au4's d orbitals hold 9.73 electrons, and dxy + dx²−y² − (dxz + dyz)/2 − dz² is +0.03, with z along the axis of Vzz; Au6's d orbitals hold 9.77 electrons, and dxy + dx²−y² − (dxz + dyz)/2 − dz² is +0.01, with z along the axis of Vzz. These counts move charge from anions to cations, so they compare only between sites with like neighbours, and to about 0.03 electron. A positive imbalance makes Vzz more positive, but uneven p orbitals, which aren't counted, often outweigh it.", "The isomer shift is against a source in Pt, from the density at the nucleus by a straight line that is fitted to the measured shifts of 12 sites. It misses those by nearly a fifth of their range, so the shift isn't given as a value."]}, "run_times": {"this_property": ["r²SCAN single point with electric field gradients (15 atoms, 756 k-points): 2.5 min on 16 vCPUs (Intel Xeon).", "r²SCAN single point with electric field gradients on a coarser k-mesh as a check (15 atoms, 360 k-points): 2.1 min on 16 vCPUs (Intel Xeon).", "r²SCAN single point (15 atoms, 315 k-points): 67 s on 16 vCPUs (Intel Xeon).", "Together these used 91 vCPU-minutes."]}}